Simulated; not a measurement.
{"formula": "Sn2GeSe3", "space_group": "Immm", "property": "lattice thermal conductivity", "of": {"temperature_K": 300}, "method": {"name": "the phonons' Boltzmann equation by relaxation times, with three-phonon and isotope scattering but none by electrons, and wave-like tunnelling between branches, on forces from r²SCAN+rVV10", "program": "The DFT code and phono3py 4.13, with our own scripts for the force constants", "known_error": "In our tests near 300 K, some in PBEsol, crystals that were too anharmonic for this method or had imaginary modes came out at 0.3 to 4 times the measured value."}, "notes": ["Sn and Ge are ordered here on sites with like surroundings, over which a real sample may mix them at random. The conductivity is the ordered model's. Scattering by disorder is left out, so the disordered alloy's may be several times lower, above all where it mixes unlike masses.", "An element's sites are numbered in the order in which the structure lists them.", "The supercells' electrons are smeared by 0.2 eV, which weakens any anomaly that comes from the Fermi surface.", "The values leave out spin–orbit coupling.", "The remaining notes are on the crystal's structure and ground state.", "The ground state's two gaps alone don't show whether spin–orbit coupling has inverted the bands."], "caution": "Some of these results are doubtful; see the notes after them.", "structure": {"cell": {"a": 4.129, "b": 5.872, "c": 12.451}, "sites": [["Sn", "4i", 0, 0, 0.332], ["Ge", "2a", 0, 0, 0], ["Se", "2d", 0.5, 0, 0.5], ["Se", "4j", 0.5, 0, 0.1558]], "relaxed_in": "r²SCAN+rVV10", "starting_structure": "a calculated one from the Alexandria database"}, "values": {"conductivity_W_per_m_K": null}, "ground_state": {"method": "r²SCAN+rVV10", "program": "dft", "energy_above_hull_meV_per_atom": 67, "magnetic_order": "none"}, "notes_on_the_results": {"notes": ["The conductivity isn't settled, since the fitted force constants give imaginary phonons, among them one of 88i cm⁻¹ at Γ, moving the atoms mostly along b, with 51% of its kinetic energy on Ge and 48% on Se (45% on Se1). That may be the fit's error or a real instability.", "With the imaginary modes simply left out, phono3py gives 0.82 W/(m K) at 300 K, as a mean over directions, with principal values from 0.71 to 0.98. That is by relaxation times and tunnelling, and without four-phonon scattering. It may be far off, and counts as no value. In our test in DFT, five real crystals with modes of up to 110i cm⁻¹ came out at 0.3 to 1.9 times their measured conductivities.", "In r²SCAN+rVV10 the crystal has no gap, or one of under 0.1 eV. Heat that electrons carry, which is most of a good metal's, is left out, and so is their scattering of phonons. In our test, InAs, InSb and black phosphorus, whose calculated gaps are under 0.1 eV, came within 13% of their measured conductivities. Cu, TiC and θ-TaN came within 15% of the lattice's part in published calculations that have that scattering, but W was 4 times as high. Al was about 2 to 3.5 times as high as published even without it. TiN, HfN, TaC and NbC, which were checked for their high values, were 4 to 9 times as high as published lattice parts.", "Its harmonic spectrum, by frozen waves, leaves it unsettled whether any mode is imaginary. The lowest came out at 93i cm⁻¹ at Γ. This metal's bands cross so steeply that the k-mesh of its ground state shows a gap. In our test on such a metal, KMo₃Se₃, a strongly imaginary mode vanished with three times the k-points along its chains.", "The remaining notes are on the crystal's structure and ground state.", "The ground state's bands, in r²SCAN+rVV10, touch or overlap only slightly, and that functional can close a real gap."]}, "run_times": {"this_property": ["Drawing of randomly displaced supercells: 1 s on 4 vCPUs (Intel Xeon).", "r²SCAN+rVV10 single point, 160 runs: from 9 s (18 atoms, 48 k-points) to 35 s (30 atoms, 60 k-points) on 16 vCPUs (AMD EPYC), summing to 47 min.", "phono3py, harmonic phonons, after a fit of force constants to given forces (6 atoms, 2,210 q-points): 15 s on 16 vCPUs (Intel Xeon).", "phono3py, phonon Boltzmann transport by relaxation times with three-phonon scattering, after a fit of force constants to given forces (6 atoms, 2,210 q-points): 4.7 min on 16 vCPUs (Intel Xeon).", "Together these used 14 vCPU-hours."]}}